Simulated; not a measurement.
{"formula": "Sr2Pd3BiSb4", "space_group": "P-4m2", "property": "electric field gradients and quadrupole couplings", "method": {"name": "r²SCAN+rVV10", "program": "our DFT code", "known_error": "In our tests on 74 crystals, 83 quadrupole couplings of various elements lay typically 10% from the measured ones, and within 25% four times in five, though small ones can be far off."}, "notes": ["The gradients are for atoms at rest. Vzz is the tensor's principal value of largest size. A coupling is the size of eQVzz/h, for the isotope's tabulated quadrupole moment Q (Stone, IAEA, INDC(NDS)-0833, 2021, and for Bi arXiv:2503.19488). A site's number counts its element's sites in the structure's order. The gradients are calculated with harder PAW data than usual, which can change the gradients at elements other than Bi by about a tenth.", "Spin–orbit coupling is left out, which can move the gradients at and beside Bi and Sb. In our tests it moved some heavy elements' by next to nothing, and Bi's in Bi₂Se₃ by over half."], "caution": "Some of these results are doubtful; see the notes after them.", "values": {"sites": {"Sr": {"Vzz_1e21_V_per_m2": 3.13, "asymmetry": 0.07, "isotope": "87Sr", "quadrupole_coupling_size_MHz": 23.1, "highest_NQR_line_MHz": 3.85}, "Pd1": {"Vzz_1e21_V_per_m2": -1.89, "asymmetry": 0.0, "isotope": "105Pd", "quadrupole_coupling_size_MHz": 30.1, "highest_NQR_line_MHz": 9.04}, "Pd2": {"Vzz_1e21_V_per_m2": -2.41, "asymmetry": 0.62, "isotope": "105Pd", "quadrupole_coupling_size_MHz": 38.5, "highest_NQR_line_MHz": 10.9}, "Bi": {"Vzz_1e21_V_per_m2": -17.8, "asymmetry": 0.0, "Vzz_axis": "along c", "isotope": "209Bi", "quadrupole_coupling_size_MHz": 182, "highest_NQR_line_MHz": 30.3}, "Sb1": {"Vzz_1e21_V_per_m2": -23.7, "asymmetry": 0.0, "isotope": "121Sb", "quadrupole_coupling_size_MHz": 312, "highest_NQR_line_MHz": 93.5}, "Sb2": {"Vzz_1e21_V_per_m2": -23.4, "asymmetry": 0.0, "isotope": "121Sb", "quadrupole_coupling_size_MHz": 307, "highest_NQR_line_MHz": 92.1}, "Sb3": {"Vzz_1e21_V_per_m2": 3.85, "asymmetry": 0.03, "isotope": "121Sb", "quadrupole_coupling_size_MHz": 50.6, "highest_NQR_line_MHz": 15.2}}}, "structure": {"cell": {"a": 4.638, "c": 11.884}, "sites": [["Sr", "2g", 0, 0.5, 0.2676], ["Pd", "1a", 0, 0, 0], ["Pd", "2g", 0, 0.5, 0.6167], ["Bi", "1b", 0.5, 0.5, 0], ["Sb", "1c", 0.5, 0.5, 0.5], ["Sb", "1d", 0, 0, 0.5], ["Sb", "2g", 0, 0.5, 0.8381]], "relaxed_in": "r²SCAN+rVV10", "starting_structure": "a calculated one from the Alexandria database"}, "ground_state": {"method": "r²SCAN+rVV10", "program": "our DFT code", "energy_above_hull_meV_per_atom": 112, "magnetic_order": "none"}, "notes_on_the_results": {"notes": ["By Löwdin's projections, Bi's p orbital along the axis of Vzz holds 0.97 electrons, and the two across it 0.94 each on average. These counts move charge from anions to cations, so they compare only between sites with like neighbours, and to about 0.03 electron. In our tests an imbalance of under 0.2 electron followed the gradient poorly.", "The gradient at Pd1 and Pd2 is what is left of large parts that cancel. In our repeats of gradients over 0.3 × 10²¹ V/m² that passed our other checks, our DFT code's and VASP's sizes differed by over a quarter at 3 of 36 sites of Pd and 12 of 55 of Pt.", "At Sr, Pd1, Pd2, Sb1, Sb2 and Sb3, a coarser mesh of k-points may change the gradient by up to a quarter, or by 0.04 × 10²¹ V/m² where it is small."]}, "run_times": {"this_property": ["Our DFT code, r²SCAN+rVV10 single point with electric field gradients, 2 runs (10 atoms, 800 eV cutoff): 72 s (726 k-points) and 2.0 min (1,568 k-points) on 16 vCPUs (Intel Xeon).", "Our DFT code, r²SCAN+rVV10 single point (10 atoms, 384 k-points): 1.8 min on 4 vCPUs (Intel Xeon).", "Together these used 59 vCPU-minutes."]}}